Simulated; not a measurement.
{"title": "H₂O breaking the last Si–N back bond of (*N)Si(OH)₃, on β-Si₃N₄(0001) with 6.0 OH and 6.0 NH per nm² (after 2 H₂O)", "sort": "cleavage of the last back bond", "process": "chemical etching, by neutral molecules or atoms in a vacuum, with no ions, light or solvent", "equation": "(*N)Si(OH)₃ + H₂O(g) → *NH + Si(OH)₄(g)", "notation": "A star marks an atom that is bound to the rest of the solid, a dot a dangling bond, and (g) one molecule or atom in the gas.", "surface": "β-Si₃N₄(0001) with 6.0 OH and 6.0 NH per nm². The surface had already been through (*N)₂(*NH)Si(OH) + H₂O(g) → (*N)₂Si(OH)₂···*NH₂. Then came (*N)₂Si(OH)₂ + H₂O(g) → (*N)Si(OH)₃ + *NH. Each earlier step gave the lowest such product that a search found, whatever its barrier.", "molecules": ["H₂O, water"], "series": [{"series": "A molecule breaks one of a surface atom's bonds (the etchant: H₂O; the surface: β-Si₃N₄(0001) with 6.0 OH and 6.0 NH per nm²; the site: 1; the bond: to *N (a back bond); the atom's end groups: (OH)₃; the atom's bonds to the solid: 1; the earlier steps: 2 × H₂O)", "what_changes": "the proton's relay", "here": "none"}, {"series": "A molecule breaks one of a surface atom's bonds (the etchant: H₂O; the proton's relay: none; the atom's end groups: (OH)₃; the atom's bonds to the solid: 1; the earlier steps: 2 × H₂O; the kind of bond: one to the solid)", "what_changes": "the surface and its site", "here": "β-Si₃N₄(0001) with 6.0 OH and 6.0 NH per nm²; site 1; (*N)Si(OH)₃; bond to *N (a back bond)"}, {"series": "A molecule breaks one of a surface atom's bonds (the etchant: H₂O; the proton's relay: none; the surface: β-Si₃N₄(0001) with 6.0 OH and 6.0 NH per nm²; the site: 1; the atom's end groups at first: (OH); the kind of bond: one to the solid; the earlier steps' gas: H₂O)", "what_changes": "the number of earlier steps on that atom, and where an atom has unlike bonds the one that breaks", "here": "2, (*N)Si(OH)₃, bond to *N (a back bond)"}], "method": {"slab": "The slab was cut from the bulk crystal, with five atomic planes. Its lowest layers are held at the bulk's places, and their cut bonds are capped with H. Its top was annealed with the learned potential PET-MAD-S 1.6, and r²SCAN+rVV10 then chose among several forms. For this record DFT relaxed all but the 60 held atoms of the slab's 156 (Si₄₅N₆₀H₄₀O₁₁), in a periodic cell of 13.16 by 13.16 Å at 120° (1.50 nm²) that is 25 Å high. The cell's sides and the held atoms' places were set beforehand, with our DFT code, another plane-wave PAW code.", "dft": "Plane-wave PAW DFT in VASP 6.6.1, with a cutoff of 500 eV, the Γ point alone, Gaussian smearing of 0.01 eV and a dipole correction. Each gas is one molecule in a box, at the same cutoff. The PAW datasets are VASP's H_GW, N_GW_new, O_GW_new and Si, whose projectors are applied in real space on slabs. Structures were converged on r²SCAN+rVV10's own forces, to 0.03 eV/Å unless a doubt says otherwise, by our optimiser, in which a learned potential only chooses the next point. Each energy is then a single point from a fresh start, with its total moment held at a whole number. Where a closed shell on a slab had orbitals that polarise easily, or a narrow gap, a start with opposed moments was tried too, and a triplet if that won, if the gap was narrow or, in r²SCAN+rVV10, if one atom had filled and empty levels close together. A molecule with a small gap was tried at other total moments. Other methods began from r²SCAN+rVV10's moments, and on a slab kept an open shell's total. The lowest state is given, and that search can miss a lower one. The values in HSE06-D3(BJ), rev-vdW-DF2 and RPBE are such single points on r²SCAN+rVV10's structures, and not those methods' own minima or saddles. RPBE has no dispersion term, so can put a state that dispersion binds, as it does a large adsorbed molecule, far too high. Short launches in RPBE start each run, seed its spins, and print the charges of r²SCAN+rVV10's orbitals, which they then hold still. Their energies and forces, of which VASP can warn, aren't used. HSE06's exact exchange is on VASP's coarser grid (PRECFOCK = Fast), which by an estimate puts about 1% of such cases off by 0.02 to 0.05 eV, or over 10% of a small value.", "search": "Paths were searched with the potential PET-MAD (PET-MAD-S 1.6, learned from r²SCAN without spin), with D3(BJ) added. From 1 choice of reacting atoms it relaxed 173 poses with the bonds half made, tried to climb from 23 of them to saddles, and drove the bonds from 16 other starts, and found 38 paths, repeats included. 4 of the lowest paths were then tried in DFT. The record gives one that runs downhill from the gas if there is one, and otherwise the lowest, preferring those without side reactions. Each saddle has a negative curvature in DFT, and was followed down on both sides. A lower path, or another reaction altogether, may exist. Any barrier between the gas and the path's start wasn't searched for in DFT. Beside those counts, a second search from 26 new starts, with another learned potential, offered DFT one further path. The lowest product was also sought by a second search, from new starts. DFT also relaxed 2 adsorbed forms that an earlier search had met on this surface, for this step or another. That gave the adsorbed complex.", "clusters": "A value “on a cluster” is the slab's in HSE06-D3(BJ), plus the named method's less HSE06-D3(BJ)'s on H11NO4Si3, which is cut from each structure around the reacting atoms, with H on its 6 cut bonds. A gas is its own cluster. Those runs are PySCF's, all-electron and scalar-relativistic (X2C), with density fitting and no counterpoise correction. The functionals are in x2c-TZVPPall with added diffuse functions, and the VV10 and rVV10 terms are evaluated on densities that were converged without them. CCSD(T) is on restricted Hartree–Fock orbitals in x2c-TZVPPall, with a frozen core, and without the empty natural orbitals that MP2 and HSE06 hardly fill. MP2 adds those orbitals and the step to x2c-QZVPPall with diffuse functions, without extrapolating. Whatever the cluster leaves out, such as most of a molecule's binding by dispersion, stays the hybrid's. In six steps of deposition, ωB97M-V's values on a cluster lay a mean 0.07 eV (6%) from its values on the whole slab in our DFT code, mostly binding more, and 0.19 eV (25%) for one adsorption.", "zero_point_terms": "They are harmonic, from the vibrations of 13 atoms at and around the reacting bonds, with all the others held. DFT's are from central differences of 0.03 Å, which soften the turning of an X–H, so that a free H₂'s or HF's reads up to about 200i cm⁻¹. "}, "known_errors": ["Where 17 saddles from the same search were set against experiments, mostly for small molecules on silicon and metals, r²SCAN+rVV10's energy from the gas was off by 0.38 eV on average (70% of their mean size), and too low in 16. Against seven measured activation energies of eliminations from silanes, halodisilanes and germanes in the gas, r²SCAN+rVV10 with zero-point terms was off by 0.18 eV on average (8%), and missed our mark on the changes between like reactions (0.28 eV off, or about 100% of their mean size). On those molecules ωB97M-V (7%) and CCSD(T) (5%) met our marks. The highest step of one atom's removal didn't predict the measured activation energies of eight whole etches of Si and SiO₂, and missed our mark. Three of those, all by halogens or their atoms, had a stage for which no path to a stable product was found, and the other five were off by 0.8 eV on average (about 80%). These checks, and any counts of repeated searches, are from calculations in our DFT code, another code. The quickest 26 of 28 steps that were searched afresh in both codes had the same sort of outcome, though in one a search found only a part of the path. Their r²SCAN+rVV10 barriers and other energies differed by a mean 0.018 eV (under 2%), and by at most 0.05 eV but for two reaction energies (0.13 and 0.28 eV), whose searches probably found different products. The other 2 weren't compared.", "In a random 44 steps with a whole barrier, a harder search from another seed moved that by a mean 0.04 eV (3%), and lowered no highest saddle by over 0.05 eV, but in two it found only a barrier 0.3 or 0.5 eV (5 or 48%) higher. Of eight with a partial or stray path, it lowered one by 1.05 eV (75% of those barriers' mean). Of 11 with no barrier, it gave a saddle in one. ", "Energies are electronic ones, extrapolated to no smearing, with no zero-point, thermal or entropy terms and no spin–orbit coupling. They hold for this slab and coverage, and the slab's size wasn't varied for this case.", "A surface that earlier steps prepared may not be in its lowest form. "], "doubts": ["Some of these results are doubtful; see the notes after them."], "reacting_bonds": {"mechanism_searched": "The reacting Si atom gains OH, and the N atom from which it parts gains H.", "site_and_mechanism": "directly", "bonds_to_form": ["Si85–O157", "N94–H158"], "bonds_to_break": ["O157–H158", "Si85–N94"]}, "outcome": "One saddle was found on the path.", "values": [{"quantity": "barrier", "definition": "The energy of the saddle less that of the adsorbed complex. The path itself starts 0.48 eV above the latter, and no barrier between those two was calculated.", "eV": {"r²SCAN+rVV10": 2.01, "CCSD(T) on a cluster": null, "HSE06-D3(BJ)": 2.11, "rev-vdW-DF2": 1.94, "RPBE": 1.96, "ωB97M-V on a cluster": null}, "agreement": "The slab's 3 methods with dispersion span 0.17 eV, or 8% of r²SCAN+rVV10's value.", "zero_point_term_to_add_eV": {"r²SCAN+rVV10": -0.1}}, {"quantity": "saddle's energy from the gas", "definition": "The energy of the saddle less that of the reactants apart. It's negative where the saddle lies below the gas's level.", "eV": {"r²SCAN+rVV10": 1.17, "CCSD(T) on a cluster": 1.47, "HSE06-D3(BJ)": 1.35, "rev-vdW-DF2": 1.18, "RPBE": 1.7, "ωB97M-V on a cluster": 1.4}, "agreement": "The slab's 3 methods with dispersion agree on the sign, and span 0.18 eV, or 15% of r²SCAN+rVV10's value. RPBE, without dispersion, has the same sign as r²SCAN+rVV10.", "zero_point_term_to_add_eV": {"r²SCAN+rVV10": 0.03}}, {"quantity": "reverse barrier", "definition": "The energy of the saddle less that of the path's end.", "eV": {"r²SCAN+rVV10": 2.38, "CCSD(T) on a cluster": 2.57, "HSE06-D3(BJ)": 2.46, "rev-vdW-DF2": 2.28, "RPBE": 2.51, "ωB97M-V on a cluster": 2.52}, "agreement": "The slab's 3 methods with dispersion span 0.18 eV, or 8% of r²SCAN+rVV10's value.", "zero_point_term_to_add_eV": {"r²SCAN+rVV10": -0.06}}, {"quantity": "adsorption energy", "definition": "The energy of the adsorbed complex less that of the reactants apart. It's negative where the gas binds, before it reacts. Only places near the reacting sites were searched.", "eV": {"r²SCAN+rVV10": -0.84, "CCSD(T) on a cluster": null, "HSE06-D3(BJ)": -0.76, "rev-vdW-DF2": -0.76, "RPBE": -0.26, "ωB97M-V on a cluster": null}, "agreement": "The slab's 3 methods with dispersion agree on the sign, and span 0.08 eV, or 10% of r²SCAN+rVV10's value. RPBE, without dispersion, has the same sign as r²SCAN+rVV10.", "zero_point_term_to_add_eV": {"r²SCAN+rVV10": 0.12}}, {"quantity": "reaction energy", "definition": "The energy of the products apart less that of the reactants apart. It's negative where the step releases energy. The surface after was relaxed from this path's end, and may not be in its lowest form.", "eV": {"r²SCAN+rVV10": -0.04, "CCSD(T) on a cluster": 0.01, "HSE06-D3(BJ)": 0.04, "rev-vdW-DF2": -0.02, "RPBE": -0.74, "ωB97M-V on a cluster": 0.0}, "agreement": "The slab's 3 methods with dispersion disagree on the sign, and span 0.08 eV. RPBE, without dispersion, has the same sign as r²SCAN+rVV10.", "zero_point_term_to_add_eV": {"r²SCAN+rVV10": 0.02}}, {"quantity": "reaction energy before anything leaves", "definition": "The energy of the path's end less that of the reactants apart.", "eV": {"r²SCAN+rVV10": -1.22, "CCSD(T) on a cluster": -1.1, "HSE06-D3(BJ)": -1.1, "rev-vdW-DF2": -1.1, "RPBE": -0.81, "ωB97M-V on a cluster": -1.12}, "agreement": "The slab's 3 methods with dispersion agree on the sign, and span 0.12 eV, or 10% of r²SCAN+rVV10's value. RPBE, without dispersion, has the same sign as r²SCAN+rVV10.", "zero_point_term_to_add_eV": {"r²SCAN+rVV10": 0.08}}, {"quantity": "desorption energy of what leaves", "definition": "The energy of the products apart less that of the path's end. It includes the surface's relaxation afterwards, and no barrier to it was searched for.", "eV": {"r²SCAN+rVV10": 1.18, "CCSD(T) on a cluster": 1.11, "HSE06-D3(BJ)": 1.15, "rev-vdW-DF2": 1.07, "RPBE": 0.07, "ωB97M-V on a cluster": 1.13}, "agreement": "The slab's 3 methods with dispersion agree on the sign, and span 0.11 eV, or 9% of r²SCAN+rVV10's value. RPBE, without dispersion, has the same sign as r²SCAN+rVV10.", "zero_point_term_to_add_eV": {"r²SCAN+rVV10": -0.06}}], "rate_constants": {"about": "log₁₀ of rates in s⁻¹ over one saddle at one site, by harmonic transition-state theory. Each takes its method's energies, and r²SCAN+rVV10's quantum vibrations of the atoms that the zero-point terms cover, with those under 50 cm⁻¹ raised to that. The spread is that of the methods with dispersion. It isn't the whole error, since tunnelling, other paths, anharmonic motion and the other atoms' entropy are left out. None is given where a barrier is too low for the theory, or from a molecule that the method binds by under 3kT. They haven't been checked against measurements, and aren't rates of growth or etching.", "tables": [{"of": "From the gas over the saddle. It's for a free site and an ideal gas at 1 Torr, and holds while adsorbed molecules mostly desorb again. None is given where they would mostly fill the site.", "rates": [{"celsius": 250, "log10_per_second": {"r²SCAN+rVV10": -9.7, "CCSD(T) on a cluster": -12.6, "HSE06-D3(BJ)": -11.5, "rev-vdW-DF2": -9.9, "RPBE": -14.9, "ωB97M-V on a cluster": -12.0}, "spread_in_decades": 2.9}, {"celsius": 600, "log10_per_second": {"r²SCAN+rVV10": -5.1, "CCSD(T) on a cluster": -6.9, "HSE06-D3(BJ)": -6.2, "rev-vdW-DF2": -5.2, "RPBE": -8.2, "ωB97M-V on a cluster": -6.5}, "spread_in_decades": 1.8}]}, {"of": "From the adsorbed complex over the saddle. The molecule can desorb instead, so this doesn't rank gases by how readily they react.", "rates": [{"celsius": 25, "log10_per_second": {"r²SCAN+rVV10": -19.8, "HSE06-D3(BJ)": -21.6, "rev-vdW-DF2": -18.7, "RPBE": -19.0}, "spread_in_decades": 2.9}, {"celsius": 250, "log10_per_second": {"r²SCAN+rVV10": -5.9, "HSE06-D3(BJ)": -6.9, "rev-vdW-DF2": -5.3, "RPBE": null}, "spread_in_decades": 1.6}, {"celsius": 600, "log10_per_second": {"r²SCAN+rVV10": 1.5, "HSE06-D3(BJ)": 1.0, "rev-vdW-DF2": 1.9, "RPBE": null}, "spread_in_decades": 0.9}]}, {"of": "Backwards from the path's end over the saddle. The molecule can desorb instead, so this doesn't rank gases by how readily they react.", "rates": [{"celsius": 25, "log10_per_second": {"r²SCAN+rVV10": -27.9, "CCSD(T) on a cluster": -31.0, "HSE06-D3(BJ)": -29.1, "rev-vdW-DF2": -26.1, "RPBE": null, "ωB97M-V on a cluster": -30.3}, "spread_in_decades": 4.9}, {"celsius": 250, "log10_per_second": {"r²SCAN+rVV10": -11.1, "CCSD(T) on a cluster": -12.9, "HSE06-D3(BJ)": -11.8, "rev-vdW-DF2": -10.1, "RPBE": null, "ωB97M-V on a cluster": -12.4}, "spread_in_decades": 2.8}, {"celsius": 600, "log10_per_second": {"r²SCAN+rVV10": -2.1, "CCSD(T) on a cluster": -3.2, "HSE06-D3(BJ)": -2.5, "rev-vdW-DF2": -1.5, "RPBE": null, "ωB97M-V on a cluster": -2.9}, "spread_in_decades": 1.7}]}]}, "notes": ["Where two minima follow each other on the path, the saddle between them wasn't located. They can differ in conformation or in bonding.", "Si85–N94 parted between intermediate 1 and the path's end, along a rough scan that rose by 0.01 eV at most and stayed below the highest saddle.", "A separate search over sites and conformers found no product of this equation alone that lies more than 0.05 eV below this path's.", "CCSD(T) on a cluster gave no energy for the adsorbed complex. That calculation wasn't run.", "ωB97M-V on a cluster gave no energy for the adsorbed complex. That calculation wasn't run."], "states": {"about": "All of these are r²SCAN+rVV10's, unless a key names another method. An atom's number is its place in the cell, and a bonded neighbour is any atom within about 1.3 times the sum of the covalent radii, which at a saddle can be a mere contact. Energies count from the surface before the step, with any arriving gas far away. An imaginary wavenumber is from DFT's curvature along a direction that the optimiser's model gave, so its size is roughly a lower limit. Stiff vibrations are the harmonic ones above 1300 cm⁻¹, of the atoms around the reacting bonds alone. A slab's gap and edges are those of the whole thin slab at its k-points, surface states and underside included, so they aren't the material's own. Where a molecule has no bound empty level, its LUMO is a state of its box. The dipole is the whole cell's, and is positive where its positive end is on top. Bader's charges are from VASP's smooth valence density, in basins that critic2 found, and in tests lay up to 0.23 e from those of our DFT code (about 6% of Si's, and 10% of H's). ", "in_order": [{"state": "the surface before the step", "is": "a minimum", "lengths_Å": {"Si85–N94": 1.75}, "stiff_vibrations_per_cm": [3651, 3773, 3808], "bonded_neighbours_Å": {"Si85": "O154 1.62, O133 1.62, O151 1.65, N94 1.75", "N94": "Si91 1.74, Si85 1.75, Si88 1.75"}, "bader_charges_e": {"Si85": 3.18, "N94": -2.31}, "gap_eV": {"r²SCAN+rVV10": 4.64, "HSE06-D3(BJ)": 5.03}, "band_edges_from_the_vacuum_eV": {"r²SCAN+rVV10": {"highest_filled": -6.48, "lowest_empty": -1.83}, "HSE06-D3(BJ)": {"highest_filled": -7.11, "lowest_empty": -2.09}}, "dipole_e_Å": -1.09}, {"state": "the arriving gas", "is": "a molecule of H₂O", "lengths_Å": {"O157–H158": 0.96}, "stiff_vibrations_per_cm": [1629, 3778, 3882], "bonded_neighbours_Å": {"O157": "H158 0.96, H159 0.96", "H158": "O157 0.96"}, "bader_charges_e": {"O157": -1.25, "H158": 0.62}, "homo_lumo_gap_eV": {"r²SCAN+rVV10": 7.19, "HSE06-D3(BJ)": 7.95}}, {"state": "the adsorbed complex", "is": "a minimum off the path, the lowest that was found with the gas whole, which may lie at another site", "energy_eV": -0.84, "lengths_Å": {"O157–H158": 0.99, "H158–O140": 1.75, "O157–H150": 1.77}, "stiff_vibrations_per_cm": [1637, 3304, 3456, 3626, 3662, 3816], "bonded_neighbours_Å": {"O140": "H143 1.02, Si89 1.64", "H150": "O147 0.98", "O157": "H159 0.96, H158 0.99", "H158": "O157 0.99"}, "bader_charges_e": {"O140": -1.5, "H150": 0.7, "O157": -1.32, "H158": 0.68, "sum over the atoms from the gas": 0.03}, "gap_eV": {"r²SCAN+rVV10": 4.64, "HSE06-D3(BJ)": 5.03}, "dipole_e_Å": -0.91}, {"state": "the path's start", "is": "a minimum", "energy_eV": -0.36, "lengths_Å": {"Si85–O157": 3.95, "N94–H158": 3.1, "O157–H158": 0.98, "Si85–N94": 1.75}}, {"state": "the saddle", "is": "a saddle", "energy_eV": 1.17, "lengths_Å": {"Si85–O157": 1.83, "N94–H158": 1.23, "O157–H158": 1.31, "Si85–N94": 1.96}, "angles_deg": {"H158–O157–Si85": 74, "N94–Si85–O157": 77, "O157–H158–N94": 137, "Si85–N94–H158": 71}, "imaginary_wavenumber_per_cm": 867, "stiff_vibrations_per_cm": [1435, 1777, 3771, 3784, 3810, 3833], "bonded_neighbours_Å": {"Si85": "O133 1.64, O154 1.66, O151 1.72, O157 1.83, N94 1.96", "N94": "H158 1.23, Si88 1.78, Si91 1.78, Si85 1.96", "O157": "H159 0.97, Si85 1.83", "H158": "N94 1.23"}, "bader_charges_e": {"Si85": 3.19, "N94": -2.14, "O157": -1.38, "H158": 0.54}, "gap_eV": {"r²SCAN+rVV10": 4.64, "HSE06-D3(BJ)": 5.03}, "dipole_e_Å": -1.03}, {"state": "intermediate 1", "is": "a minimum", "energy_eV": 1.01, "lengths_Å": {"Si85–O157": 1.71, "N94–H158": 1.05, "O157–H158": 1.8, "Si85–N94": 2.1}}, {"state": "the path's end", "is": "a minimum", "energy_eV": -1.22, "lengths_Å": {"Si85–O157": 1.62, "N94–H158": 1.02, "O157–H158": 2.85, "Si85–N94": 4.08}, "stiff_vibrations_per_cm": [3193, 3415, 3474, 3847, 3863], "bonded_neighbours_Å": {"Si85": "O154 1.62, O157 1.62, O133 1.64, O151 1.65", "N94": "H158 1.02, Si91 1.71, Si88 1.71", "O157": "H159 0.96, Si85 1.62", "H158": "N94 1.02"}, "bader_charges_e": {"Si85": 3.22, "N94": -2.02, "O157": -1.47, "H158": 0.48}, "gap_eV": {"r²SCAN+rVV10": 4.64, "HSE06-D3(BJ)": 5.05}, "dipole_e_Å": -1.04}, {"state": "the surface after the step", "is": "a minimum", "lengths_Å": {"N94–H158": 1.02}, "stiff_vibrations_per_cm": [3507], "bonded_neighbours_Å": {"N94": "H158 1.02, Si91 1.72, Si88 1.72", "H158": "N94 1.02"}, "bader_charges_e": {"N94": -1.96, "H158": 0.43}, "gap_eV": {"r²SCAN+rVV10": 4.64, "HSE06-D3(BJ)": 5.02}, "band_edges_from_the_vacuum_eV": {"r²SCAN+rVV10": {"highest_filled": -6.43, "lowest_empty": -1.79}, "HSE06-D3(BJ)": {"highest_filled": -7.07, "lowest_empty": -2.05}}, "dipole_e_Å": -1.06}, {"state": "the leaving gas", "is": "a molecule of SiH₄O₄", "lengths_Å": {"Si85–O157": 1.63}, "stiff_vibrations_per_cm": [3852, 3854, 3857, 3861], "bonded_neighbours_Å": {"Si85": "O133 1.63, O154 1.63, O151 1.63, O157 1.63", "O157": "H159 0.96, Si85 1.63"}, "bader_charges_e": {"Si85": 3.23, "O157": -1.44}, "homo_lumo_gap_eV": {"r²SCAN+rVV10": 7.21, "HSE06-D3(BJ)": 7.94}}]}, "structures": {"about": "Positions in Å of the reacting groups and the atoms that hold them, with the vacuum along +z. The minima and saddles are r²SCAN+rVV10's. The slab is periodic in its plane, so two bonded atoms may be printed a cell apart.", "the path's start": "Si85 2.04 3.00 15.06; Si88 3.96 4.05 13.08; Si91 1.19 5.22 13.09; N94 2.28 3.95 13.60; O133 0.54 3.09 15.65; H136 0.14 3.98 15.56; O151 2.40 1.42 14.78; H153 1.73 0.79 14.50; O154 3.17 3.49 16.13; H156 3.35 2.89 16.86; O157 3.32 6.70 15.65; H158 3.82 5.88 15.47; H159 2.94 6.59 16.53", "the saddle": "Si85 2.13 2.93 15.33; Si88 4.01 4.04 13.09; Si91 1.15 5.20 13.08; N94 2.35 4.06 13.74; O133 0.60 2.74 15.89; H136 0.30 3.48 16.42; O151 2.11 1.52 14.35; H153 1.67 0.75 14.74; O154 3.51 2.52 16.16; H156 3.80 1.61 16.05; O157 2.32 4.61 16.04; H158 2.50 4.74 14.75; H159 3.17 4.66 16.49", "the path's end": "Si85 0.97 1.11 15.98; Si88 3.94 4.03 13.05; Si91 1.17 5.19 13.04; N94 2.25 3.90 13.30; O133 -0.14 -0.06 15.67; H136 -1.01 0.27 15.37; O151 2.06 1.11 14.74; H153 1.96 0.34 14.12; O154 1.74 0.89 17.39; H156 2.51 0.32 17.41; O157 0.16 2.51 16.02; H158 1.98 3.14 13.91; H159 0.57 3.33 16.29"}, "notes_on_the_results": {"doubts": ["The crystal's own narrow channels run straight through the slab, to its held back. Its lowest empty level lies at its back.", "The path's start lies 0.48 eV above the adsorbed complex. No path up to it was converged, so a higher saddle may lie there."]}, "run_times": ["search for the lowest product with the learned potential PET-MAD and D3(BJ), 4 runs (153 to 159 atoms): 366 to 979 s each on 16 vCPUs (AMD EPYC, Intel Xeon).", "relaxations with the learned potential PET-MAD and D3(BJ) (156 atoms): 1,252 s on 8 vCPUs (AMD EPYC).", "search for the step's paths with the learned potential PET-MAD and D3(BJ) (159 atoms): 3,657 s on 16 vCPUs (Intel Xeon).", "starts for a second search with the learned potential PET-MAD and D3(BJ) (159 atoms): 589 s on 8 vCPUs (AMD EPYC).", "searches for saddles and their ends with a learned potential, and not DFT (159 atoms): 86 s on one shared H100.", "single points on a second search's paths with the learned potential PET-MAD and D3(BJ) (159 atoms): 158 s on 4 vCPUs (AMD EPYC).", "first guesses at the step's saddles with the learned potential PET-MAD and D3(BJ) (159 atoms): 617 s on 16 vCPUs (AMD EPYC).", "relaxations with a learned potential, and not DFT (150 atoms): 30 s on one shared H100.", "checks of the proposed structures with the learned potential PET-MAD and D3(BJ) (159 atoms): 64 s on 8 vCPUs (AMD EPYC).", "single points of a molecule or a capped cluster in HSE06-D3(BJ), ωB97M-V, r²SCAN+rVV10, in a triple-zeta basis, in PySCF, 6 runs (3 to 19 atoms): 12 to 153 s each on 8 vCPUs (AMD EPYC, Intel Xeon).", "CCSD(T) of a molecule or a capped cluster in a triple-zeta basis, with MP2 in a quadruple-zeta one, in PySCF, 3 runs (16 to 19 atoms): 361 to 524 s each on 16 vCPUs (AMD EPYC).", "CCSD(T) of a molecule or a capped cluster in a triple-zeta basis, with MP2 in a quadruple-zeta one, in PySCF, 3 runs (3 to 10 atoms): 6 to 56 s each on 8 vCPUs (AMD EPYC)."]}